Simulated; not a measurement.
{"formula": "La2ScHfAs4", "space_group": "P2/m", "property": "relaxed structure and formation energy", "method": {"name": "r²SCAN", "program": "dft", "known_error": "On compounds other than oxides and halides in our tests, it missed measured formation enthalpies by 0.06 eV per atom and volumes by 1.6% on average. Its competing phases and elements may have used any of our builds. Put on one zero, their energies agreed within 0.13 meV per atom in nine of ten, but about one magnetic run in fifty ended in another state."}, "notes": ["A learned potential took the relaxation's first steps, and DFT finished it. No distortion of lower symmetry was looked for, except any that an order of spins or orbitals brings, so the crystal may be unstable against one.", "The values with spin–orbit coupling rest on a further run, with no atom moved. All the others leave it out.", "The hull is built from a list of measured and predicted phases of these elements, in the same method. Most of those were relaxed by a learned potential and then loosely by DFT, which in a few left the potential's cell as it was.", "In our tests the cohesive energies of 22 transition metals missed by 0.4 eV per atom on average, and a compound carries its elements' errors in proportion.", "The states at the Fermi level are averaged over about 0.1 eV.", "A label such as La1 counts that element's sites, in the structure's order.", "Our list of phases has no other structure of this formula, so none was compared."], "structure": {"cell": {"a": 7.074, "b": 4.085, "c": 7.141, "beta": 109.22}, "sites": [["La", "1a", 0, 0, 0], ["La", "1e", 0.5, 0.5, 0], ["Sc", "1f", 0, 0.5, 0.5], ["Hf", "1g", 0.5, 0, 0.5], ["As", "2m", 0.2425, 0, 0.7185], ["As", "2n", 0.2632, 0.5, 0.2824]], "relaxed_in": "r²SCAN", "before_relaxation": {"source": "a calculated one from the Alexandria database", "space_group": "P2/m", "cell": {"a": 7.084, "b": 4.09, "c": 7.135, "beta": 109.27}, "sites": [["La", "1a", 0, 0, 0], ["La", "1e", 0.5, 0.5, 0], ["Sc", "1f", 0, 0.5, 0.5], ["Hf", "1g", 0.5, 0, 0.5], ["As", "2m", 0.2425, 0, 0.7192], ["As", "2n", 0.2626, 0.5, 0.2815]]}}, "values": {"formation_energy_eV_per_atom": -1.584, "energy_above_hull_meV_per_atom": 27, "cohesive_energy_eV_per_atom": 5.3, "band_gap_eV": 0.0, "states_at_fermi_level_per_eV_per_atom": 0.24, "unenhanced_sommerfeld_coefficient_mJ_per_K2_per_mol_of_atoms": 0.56, "density_g_per_cm3": 6.83, "volume_Å3_per_atom": 24.36, "magnetic_order": "none", "formation_energy_with_spin_orbit_eV_per_atom": -1.584, "band_gap_with_spin_orbit_eV": 0.0, "states_at_fermi_level_with_spin_orbit_per_eV_per_atom": 0.24, "dimensions_of_bonding": 3, "is_polar": false, "nearest_neighbours_Å": {"Hf–As": 2.76, "Sc–As": 2.79, "La–As": 3.02}, "neighbours": {"La1": "6 As at 3.04 Å [LaAs₆ octahedron, angles 84 to 96°]", "La2": "6 As at 3.02 Å [LaAs₆ octahedron, angles 84 to 96°]", "Sc": "6 As at 2.79 Å [ScAs₆ octahedron, angles 85 to 95°]", "Hf": "6 As (2 at 2.76 and 4 at 2.77 Å) [HfAs₆ octahedron, angles 85 to 95°]", "As1": "1 Hf at 2.76 Å, 2 Sc at 2.79 Å and 3 La (2 at 3.02 and 1 at 3.04 Å)", "As2": "2 Hf at 2.77 Å, 1 Sc at 2.79 Å and 3 La (1 at 3.02 and 2 at 3.04 Å)"}, "lowest_mixture_of_other_formulas": [{"formula": "LaAs", "space_group": "Fm-3m", "share_of_atoms": 0.5, "formation_energy_eV_per_atom": -1.838, "structure_is_from": "the Materials Project"}, {"formula": "Sc5HfAs6", "space_group": "C2/m", "share_of_atoms": 0.3, "formation_energy_eV_per_atom": -1.54, "structure_is_from": "Alexandria"}, {"formula": "HfAs", "space_group": "P6_3/mmc", "share_of_atoms": 0.2, "formation_energy_eV_per_atom": -1.151, "structure_is_from": "the Materials Project"}], "energy_above_that_mixture_meV_per_atom": 27}, "notes_on_the_results": {"notes": ["Through its 6 As, La1 shares edges with 6 La, 4 Sc and 2 Hf, and corners with 6 Hf. Through its 6 As, La2 shares edges with 6 La, 2 Sc and 4 Hf, and corners with 6 Sc. Through its 6 As, Sc shares edges with 6 La, 2 Sc and 4 Hf, and corners with 6 La. Through its 6 As, Hf shares edges with 6 La, 4 Sc and 2 Hf, and corners with 6 La.", "The formation energy is relative to double hcp La, hcp Sc (ferromagnetic in r²SCAN, unlike the real metal; the moments lower that metal by about 40 meV per Sc atom), hcp Hf and black As (not its usual form).", "No lower state came from starting with parallel spins."]}, "run_times": {"relaxation_and_ground_state": ["The learned potential PET-MAD, first guess at the structure, which DFT may not use (8 atoms): 15 s on 4 vCPUs (AMD EPYC).", "r²SCAN single point, 4 runs (8 atoms): from 16 s (54 k-points, spin-polarised) to 25 s (168 k-points, spin-polarised, light settings) on 4 vCPUs (AMD EPYC), summing to 80 s.", "r²SCAN single point (8 atoms, 432 k-points): 14 s on 16 vCPUs (AMD EPYC).", "r²SCAN relaxation (8 atoms, 224 k-points, 4 steps): 13 s on 16 vCPUs (AMD EPYC).", "r²SCAN single point with band energies (8 atoms, 240 k-points, bands at 324 k-points): 16 s on 16 vCPUs (AMD EPYC).", "r²SCAN single point with density of states (8 atoms, 96 k-points, 768-point k-mesh for the density of states): 9 s on 16 vCPUs (AMD EPYC).", "r²SCAN+SOC single point with density of states (8 atoms, 96 k-points, 768-point k-mesh for the density of states): 37 s on 16 vCPUs (AMD EPYC).", "Together these used 30 vCPU-minutes."]}}